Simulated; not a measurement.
{"formula": "TiVMoIr", "space_group": "F-43m", "property": "plasma frequency and Fermi velocity", "method": {"name": "r²SCAN", "program": "The DFT code and BoltzTraP2 26.3.1", "known_error": "In our tests on 28 metals, its plasma frequencies missed the measured ones by 13% in the median and were mostly too high, most of all in the magnets Fe and FeSn, at 1.7 and 2.6 times the measured."}, "notes": ["BoltzTraP2 interpolated the bands from 752 irreducible k-points. The sums over the Fermi surface are at 300 K, without spin–orbit coupling. The plasma frequency is Drude's, unscreened. All electrons are taken to have one mean free path λ, which isn't calculated. Correlations that make electrons heavier are left out."], "structure": {"cell": {"a": 6.133}, "sites": [["Ti", "4a", 0, 0, 0], ["V", "4b", 0.5, 0.5, 0.5], ["Mo", "4c", 0.25, 0.25, 0.25], ["Ir", "4d", 0.75, 0.75, 0.75]], "relaxed_in": "r²SCAN", "starting_structure": "a calculated one from the Alexandria database"}, "values": {"plasma_frequency_eV": 2.88, "rms_fermi_velocity_1e5_m_per_s": 4.22, "resistivity_times_mean_free_path_1e-16_ohm_m2": 26.9}, "ground_state": {"method": "r²SCAN", "program": "dft", "energy_above_hull_meV_per_atom": 9, "magnetic_order": "none"}, "notes_on_the_results": {"notes": ["On their own k-mesh, these sums have 0.26 states per eV and atom at the Fermi level.", "The remaining notes are on the crystal's structure and ground state.", "Spin–orbit coupling takes the ground state's density of states at the Fermi level from 0.26 to 0.11 per eV per atom."]}, "run_times": {"this_property": ["r²SCAN single point with band energies, 7 runs (4 atoms, 9×9×9 k-mesh): from 6 s (bands at 56 k-points) to 18 s (bands at 752 k-points) on 4 vCPUs (AMD EPYC), summing to 89 s.", "BoltzTraP2, band interpolation and Boltzmann transport, 4 runs (4 atoms, 4 bands): from 6 s (56 irreducible k-points) to 14 s (752 irreducible k-points) on 4 vCPUs (AMD EPYC), summing to 33 s.", "Together these used 8.1 vCPU-minutes."]}}